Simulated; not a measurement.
{"material": "amorphous Ta₆₇Hf₃₃ oxide", "nominal_atomic_percent": {"Hf": 9.9, "O": 70.01, "Ta": 20.09}, "how_its_cells_were_made": "The learned potential PET-MAD-S 1.6 cooled 6 melts of about 100 atoms (starting temperature 4500 K) at 98 to 99 K/ps, with its pressure corrected to DFT's, to 45% of their starting temperature, and then to 300 K in a few ps. VASP, in r²SCAN+rVV10 without spin, then relaxed each glass's atoms and volume at 0 K. Springs kept the hot anions from pairing. So fast a quench leaves more disorder than a real glass has, and the composition may really crystallise or unmix.", "cell": "Number 4 of 6. One cell's values scatter about the glass's.", "atoms_in_the_cell": {"Hf": 10, "O": 70, "Ta": 20}, "structure": {"method": "A learned potential's quench, last relaxed in r²SCAN+rVV10 by our DFT code.", "cubic_cell_side_angstrom": 10.955, "positions_angstrom": {"Hf": [[5.09, 4.67, 10.64], [8.47, 4.43, 0.52], [2.76, 9.99, 2.7], [5.08, 1.22, 9.09], [7.97, 9.09, 7.66], [6.99, 2.23, 5.81], [10.38, 6.94, 0.99], [2.37, 6.46, 2.52], [10.65, 9.76, 9.09], [1.7, 1.04, 10.28]], "O": [[3.23, 10.81, 6.51], [3.71, 1.4, 10.78], [4.63, 3.28, 9.11], [3.29, 7.58, 9.94], [4.28, 6.89, 3.43], [8.44, 10.15, 9.49], [7.28, 3.89, 4.77], [1.08, 8.54, 8.37], [0.84, 10.26, 2.37], [6.19, 0.92, 0.01], [7.02, 4.05, 10.0], [0.42, 7.0, 2.95], [5.96, 0.33, 4.73], [2.25, 10.16, 10.84], [1.51, 3.04, 7.22], [2.83, 8.29, 1.68], [9.91, 4.07, 8.72], [0.46, 0.42, 5.72], [10.54, 0.25, 10.76], [8.58, 2.42, 6.92], [9.46, 10.44, 3.39], [1.34, 6.09, 0.81], [0.16, 2.02, 3.43], [2.88, 5.32, 7.78], [9.38, 7.9, 8.46], [8.33, 0.9, 4.89], [6.4, 3.75, 7.26], [1.24, 3.05, 9.79], [5.42, 6.0, 8.94], [0.85, 0.39, 8.45], [7.1, 7.38, 6.77], [3.03, 9.09, 4.4], [5.35, 8.68, 5.35], [2.02, 6.5, 4.76], [4.96, 3.25, 1.16], [1.58, 2.24, 1.16], [10.76, 8.65, 5.13], [8.2, 3.56, 2.31], [9.34, 8.43, 1.88], [8.13, 9.31, 5.55], [3.23, 7.86, 7.03], [2.4, 2.07, 5.05], [4.12, 5.85, 1.21], [10.83, 6.26, 6.71], [10.78, 8.72, 10.93], [5.52, 8.19, 0.68], [3.3, 1.16, 2.75], [10.51, 4.2, 0.71], [6.92, 9.12, 3.29], [8.84, 6.88, 4.7], [8.11, 5.37, 7.85], [8.34, 0.07, 1.36], [6.8, 6.37, 3.49], [3.03, 1.56, 8.44], [5.39, 1.35, 6.95], [4.42, 10.33, 1.49], [0.76, 6.03, 9.23], [5.02, 6.1, 5.89], [7.16, 1.54, 8.86], [4.61, 10.19, 9.53], [2.98, 4.6, 10.37], [9.6, 10.25, 7.25], [6.61, 5.58, 0.9], [10.19, 4.88, 4.31], [8.87, 2.48, 10.42], [9.27, 6.12, 10.39], [2.02, 4.33, 2.56], [6.16, 9.94, 7.57], [8.96, 5.89, 1.99], [6.4, 1.28, 2.54]], "Ta": [[10.17, 10.03, 1.45], [6.19, 5.66, 7.34], [4.81, 1.43, 1.44], [8.42, 4.92, 3.6], [7.11, 7.84, 4.78], [10.82, 6.68, 4.85], [3.91, 9.18, 10.88], [1.36, 4.1, 0.54], [8.15, 3.37, 8.49], [9.96, 6.0, 8.49], [1.81, 2.48, 3.26], [2.74, 3.65, 8.63], [2.24, 7.09, 8.51], [5.58, 6.8, 1.89], [8.06, 0.79, 10.48], [3.65, 7.43, 5.26], [1.85, 1.24, 6.76], [9.95, 10.33, 5.31], [7.51, 10.95, 3.34], [5.04, 10.5, 6.18]]}}, "density": {"method": "The volume that VASP's r²SCAN+rVV10 gave after the learned potential's quench.", "known_error": "It was 4% from the measured density (root mean square) in 45 oxide glasses and dense films.", "g_per_cm3": 8.24}, "thermal_conductivity": {"method": "Calculated by the harmonic theory of Allen and Feldman, in r²SCAN+rVV10 without spin, by our plane-wave PAW DFT code. That relaxed the cell's atoms again at its volume, to 0.003 eV/Å, and found its force constants by perturbation theory, at 500 eV and Γ. They were interpolated to 4×4×4 wavevectors, with the long-ranged forces of the Born charges. A mode's diffusivity sums its couplings to the others by the heat flux, and we gave that sum's delta function a Gaussian's standard deviation of 1.1 meV, which is four spacings of the lower half of the modes. The modes have Bose–Einstein statistics, and the structure is frozen at every temperature. Anharmonicity, the long free paths of sound waves, any electrons' heat and a film's interfaces are left out.", "known_error": "It usually reads low, and it failed its check on films. For about 55 bulk oxide glasses at room temperature, it gave a median 0.8 of the measured value, and 0.65 to 1.1 for eight in ten. About a quarter of those were measured as diffusivities, which we multiplied by our own heat capacities. For 19 oxide and nitride films the median was 0.8 too, but that range was 0.5 to 1.6, and it predicted the changes between one laboratory's films no better than assuming none. In–Zn and In–Ga–Zn oxides read 0.45 to 0.75, and no oxide of Hf or Zr could be checked. Other temperatures are nearly unchecked, and the cold values can be much lower still, as Si₃N₄'s was at 100 K.", "at_300_k_w_per_m_k": 0.723, "along_x_y_and_z_at_300_k_w_per_m_k": [0.684, 0.69, 0.794], "by_temperature_w_per_m_k": {"100 K": 0.356, "150 K": 0.488, "200 K": 0.589, "250 K": 0.666, "300 K": 0.723, "400 K": 0.798, "500 K": 0.841, "600 K": 0.868}}, "dielectric_response": {"method": "Perturbation theory in r²SCAN+rVV10 by our DFT code, on a shifted 2×2×2 mesh, with the ions' part from the harmonic modes at Γ. One soft mode can dominate that part in a cell.", "known_error": "These weren't themselves checked against measurements. In 356 oxide cells both constants were a median 2% above those of a method in VASP, whose static constant erred by about 25% against measured oxides. That one was 1.6 to 1.8 times too high for five of nine films with much La or Zr, and only 0.4 to 0.6 of the four highest measured constants, those of Nb₂O₅, SrTa₂O₆, LaLuO₃ and a bismuth borate.", "electronic_dielectric_constant": 4.38, "static_dielectric_constant": 20.6, "mean_born_charges_e": {"Hf": 5.17, "O": -2.47, "Ta": 6.07}}, "run_times": ["r²SCAN+rVV10 relaxation, perturbation theory with a field and Allen–Feldman sums in our DFT code (100 atoms): 708 s on 16 vCPUs (AMD EPYC)."]}